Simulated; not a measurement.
{"formula": "Ca2Rh2Ge", "space_group": "Fdd2", "property": "plasma frequency and Fermi velocity", "method": {"name": "r²SCAN", "program": "The DFT code and BoltzTraP2 26.3.1", "known_error": "In our tests on 28 metals, its plasma frequencies missed the measured ones by 13% in the median and were mostly too high, most of all in the magnets Fe and FeSn, at 1.7 and 2.6 times the measured."}, "notes": ["BoltzTraP2 interpolated the bands from 475 irreducible k-points. The sums over the Fermi surface are at 300 K, without spin–orbit coupling. The plasma frequency is Drude's, unscreened. All electrons are taken to have one mean free path λ, which isn't calculated. Correlations that make electrons heavier are left out."], "structure": {"cell": {"a": 10.18, "b": 14.597, "c": 5.619}, "sites": [["Ca", "16b", 0.0793, 0.2012, 0], ["Rh", "16b", 0.0905, 0.1293, 0.4965], ["Ge", "8a", 0, 0, 0.2808]], "relaxed_in": "r²SCAN", "starting_structure": "a calculated one, made by putting other elements into a structure from the Materials Project or the Crystallography Open Database and relaxing it with the learned potential PET-OMat"}, "values": {"plasma_frequency_eV": 2.8, "rms_fermi_velocity_1e5_m_per_s": 3.99, "resistivity_times_mean_free_path_1e-16_ohm_m2": 26.3, "lowest_plasma_frequency_eV": 2.05, "highest_plasma_frequency_eV": 3.82, "resistivity_times_mean_free_path_along_best_axis_1e-16_ohm_m2": 15.2, "resistivity_times_mean_free_path_along_worst_axis_1e-16_ohm_m2": 42.1}, "ground_state": {"method": "r²SCAN", "program": "dft", "energy_above_hull_meV_per_atom": 13, "magnetic_order": "none"}, "notes_on_the_results": {"notes": ["The plasma frequency is 3.82 eV along b, 2.17 along a and 2.05 along c, with a root mean square of 2.80. On their own k-mesh, these sums have 0.39 states per eV and atom at the Fermi level.", "The resistivity times λ is 15.2 × 10⁻¹⁶ Ω m² along b, 41.4 along a and 42.1 along c, with a harmonic mean of 26.3.", "The remaining notes are on the crystal's structure and ground state.", "The crystal lies 13 meV per atom above another structure of this formula, one from OQMD in space group C2/c."]}, "run_times": {"this_property": ["r²SCAN single point with band energies, 5 runs (10 atoms, 240 k-points): from 14 s (bands at 90 k-points) to 34 s (bands at 320 k-points) on 16 vCPUs (AMD EPYC), summing to 2.2 min.", "BoltzTraP2, band interpolation and Boltzmann transport, 3 runs (10 atoms, 5 bands): from 3 s (90 irreducible k-points) to 4 s (475 irreducible k-points) on 4 vCPUs (AMD EPYC), summing to 10 s.", "Together these used 36 vCPU-minutes."]}}